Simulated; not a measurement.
{"material": "amorphous Zr₇₅Ti₁₈Si₇", "family": "amorphous metals", "design": {"base": "Zr", "second": "Ti", "second_percent": 18, "third": "Si", "third_percent": 7, "fourth": null, "fourth_percent": 0}, "nominal_atomic_percent": {"Si": 7.0, "Ti": 18.0, "Zr": 75.0}, "method": "One cell of this glass, which learned potentials quenched from the melt and DFT then relaxed. One cell's values scatter about the glass's. So fast a quench leaves more disorder than a real glass has, and the composition may really crystallise or unmix. VASP then calculated the cells in r²SCAN at one k-point, without spin. A cell counts as relaxed if no force is over 0.15 eV/Å. For the moduli, our DFT code relaxed the atoms of this cell further, to a tolerance of 0.01 eV/Å, in r²SCAN at one k-point, at VASP's volume and with spin treated as in VASP. Atoms moved by up to 0.77 Å, so the moduli are of a slightly different structure from the other values'. Our DFT code then relaxed the atoms again under each of six strains, at ±1%. A cell gives no moduli if an atom then moves by over 0.15 Å. One k-point is coarse for a metal, so a finer mesh could move the moduli either way. The moduli are Voigt's averages, an upper bound. Neighbours are counted within the mean of their solid-angle shells, and their means are over the atoms. The mean bond length averages each kind of bond's median. The formation energy is from the elements' crystals and molecules, whose runs had their own cutoff and k-meshes, with no correction.", "check_against_measurements": {"summary": "Against measurements on amorphous metals, this method's mean error, and its root-mean-square error in a change, were: density 3% high and 9% (31 cases); Young's modulus 9% low and 17% (58 cases, and 2 with no value). Over amorphous materials of all sorts, they were 1% high and 2% for 50 bond lengths, and 1% high and 13% for 53 coordination numbers. No formation energy or thermal conductivity was compared. Magnetisations were compared almost only for alloys rich in Fe, Co and Ni. The spins start parallel, so a dilute alloy can keep a moment here and really be no ferromagnet, as Co₄₅Y₅₅ did, with 0.12 T. Moduli for which DFT relaxed the atoms under strain, as here, weren't compared with measurements. In those that were, a learned potential proposed how the atoms shift, which relaxes them less fully, and so gives stiffer values. So this record's method is probably further below measured moduli, on average, than that comparison shows.", "properties": {"density": {"bar": "missed, with an error in a change of 9%, against a bar of 5.5% and 80% for predicting no change", "least_change_taken_as_resolved": "10%"}, "Young's modulus": {"bar": "unchecked", "least_change_taken_as_resolved": "22%"}}}, "atoms_in_the_cell": {"Si": 7, "Ti": 18, "Zr": 75}, "density_g_per_cm3": 6.088, "youngs_modulus_gpa": 69.312, "mean_coordination": 12.02, "mean_bond_length_angstrom": 3.119, "formation_energy_ev_per_atom": -0.014, "bulk_modulus_gpa": 96.769, "shear_modulus_gpa": 25.102, "failures": [], "structure_from_the_learned_potential": {"cubic_cell_side_angstrom": 12.909, "positions_angstrom": {"Si": [[9.819, 10.673, 5.562], [10.666, 7.324, 9.576], [6.768, 7.489, 11.567], [12.559, 4.507, 4.071], [8.436, 4.469, 7.479], [5.198, 7.209, 6.376], [11.965, 2.628, 0.776]], "Ti": [[1.591, 3.125, 12.889], [1.889, 3.22, 5.428], [7.062, 0.333, 9.396], [10.773, 2.886, 3.061], [9.064, 7.04, 7.596], [8.236, 12.309, 6.835], [0.434, 6.538, 9.705], [7.237, 10.64, 8.798], [12.883, 0.807, 11.985], [6.694, 0.868, 4.388], [9.085, 11.909, 1.456], [7.477, 6.13, 5.543], [9.867, 8.132, 5.008], [7.726, 7.834, 3.199], [8.017, 6.64, 0.648], [4.589, 6.791, 10.486], [2.578, 11.29, 10.129], [7.798, 11.615, 11.786]], "Zr": [[2.296, 1.363, 10.56], [9.509, 1.942, 7.072], [10.966, 4.732, 8.621], [1.366, 9.233, 8.183], [3.099, 6.429, 8.049], [0.636, 0.118, 4.535], [4.706, 2.268, 0.366], [11.175, 10.475, 3.113], [1.415, 10.456, 3.022], [3.423, 3.255, 7.985], [4.872, 12.652, 11.507], [12.149, 3.982, 11.38], [2.426, 0.36, 0.813], [6.277, 4.713, 12.039], [4.322, 9.419, 7.948], [3.176, 4.434, 10.829], [7.321, 1.602, 12.194], [6.018, 12.471, 1.496], [8.176, 1.764, 2.087], [10.143, 1.076, 12.342], [11.733, 1.658, 9.267], [9.68, 12.299, 9.642], [6.965, 9.541, 0.81], [2.473, 7.909, 2.164], [12.569, 5.178, 1.432], [5.625, 11.668, 5.963], [4.338, 12.686, 8.462], [3.662, 1.164, 5.769], [4.368, 2.647, 3.275], [12.731, 11.706, 9.585], [1.327, 0.723, 7.688], [1.106, 2.504, 2.747], [12.568, 7.393, 3.868], [10.95, 6.642, 12.164], [2.506, 8.642, 11.039], [12.622, 10.03, 5.635], [5.473, 2.455, 10.064], [6.448, 2.238, 7.096], [3.735, 4.822, 1.096], [8.483, 5.749, 10.305], [4.842, 7.406, 0.476], [12.129, 2.503, 5.952], [1.491, 6.262, 12.41], [7.326, 9.145, 6.05], [7.806, 10.955, 3.694], [2.543, 11.25, 6.147], [12.098, 0.091, 1.767], [0.763, 5.547, 6.367], [10.427, 5.226, 5.662], [9.833, 5.711, 2.82], [8.065, 3.359, 4.724], [9.839, 8.598, 1.419], [0.87, 3.761, 8.916], [9.954, 0.299, 4.314], [3.778, 10.386, 0.693], [11.939, 7.591, 7.215], [4.641, 4.584, 5.588], [2.18, 5.335, 3.572], [3.719, 12.456, 3.402], [2.602, 8.11, 5.404], [5.412, 9.742, 10.929], [8.924, 8.943, 11.032], [12.764, 8.555, 0.907], [9.455, 4.039, 0.175], [4.908, 9.641, 3.598], [5.919, 5.058, 8.356], [11.458, 12.505, 6.952], [8.649, 2.801, 9.798], [6.789, 4.545, 2.202], [10.929, 10.995, 12.438], [1.002, 11.064, 12.674], [12.414, 9.06, 10.685], [6.652, 7.863, 8.796], [5.116, 6.712, 3.593], [10.112, 9.775, 8.133]]}}, "structure_relaxed_by_dft": {"cubic_cell_side_angstrom": 12.916, "positions_angstrom": {"Si": [[9.809, 10.652, 5.597], [10.729, 7.291, 9.551], [6.75, 7.47, 11.56], [12.707, 4.491, 4.107], [8.505, 4.503, 7.445], [5.198, 7.296, 6.323], [11.906, 2.643, 0.794]], "Ti": [[1.596, 3.111, 0.009], [1.983, 3.348, 5.438], [7.128, 0.356, 9.442], [10.804, 2.914, 3.163], [9.053, 7.096, 7.601], [8.282, 12.386, 6.873], [0.479, 6.508, 9.765], [7.265, 10.664, 8.848], [12.801, 0.868, 11.971], [6.723, 0.917, 4.386], [9.001, 11.867, 1.473], [7.549, 6.254, 5.495], [9.86, 8.095, 5.012], [7.72, 8.021, 3.15], [7.956, 6.618, 0.645], [4.563, 6.744, 10.498], [2.566, 11.296, 10.156], [7.776, 11.634, 11.8]], "Zr": [[2.263, 1.359, 10.589], [9.587, 1.989, 7.081], [11.063, 4.727, 8.539], [1.393, 9.252, 8.148], [3.124, 6.422, 8.019], [0.68, 0.102, 4.492], [4.599, 2.223, 0.372], [11.065, 10.455, 3.062], [1.348, 10.694, 2.88], [3.444, 3.217, 8.072], [4.821, 12.656, 11.516], [12.188, 3.988, 11.4], [2.363, 0.291, 0.864], [6.274, 4.677, 11.962], [4.336, 9.428, 7.972], [3.048, 4.486, 10.85], [7.336, 1.645, 12.246], [6.069, 12.509, 1.386], [8.347, 1.773, 2.085], [10.083, 1.013, 12.363], [11.739, 1.604, 9.21], [9.699, 12.26, 9.673], [6.994, 9.534, 0.781], [2.508, 8.057, 2.371], [12.31, 5.202, 1.522], [5.689, 11.743, 6.071], [4.319, 12.719, 8.494], [3.561, 1.144, 5.724], [4.3, 2.683, 3.348], [12.724, 11.663, 9.561], [1.329, 0.654, 7.662], [1.122, 2.5, 2.745], [12.57, 7.408, 3.864], [11.016, 6.618, 12.117], [2.485, 8.601, 11.028], [12.663, 10.038, 5.529], [5.51, 2.462, 10.026], [6.44, 2.158, 7.109], [3.788, 4.814, 0.978], [8.508, 5.781, 10.281], [4.83, 7.42, 0.524], [12.247, 2.482, 5.962], [1.412, 6.297, 12.636], [7.376, 9.206, 6.122], [7.724, 11.005, 3.746], [2.599, 11.231, 6.085], [11.962, 0.104, 1.793], [0.78, 5.635, 6.345], [10.517, 5.217, 5.571], [9.474, 5.623, 2.92], [7.987, 3.431, 4.723], [9.898, 8.425, 1.372], [0.877, 3.686, 8.882], [9.96, 0.278, 4.394], [3.758, 10.371, 0.723], [11.956, 7.591, 7.16], [4.605, 4.645, 5.64], [2.241, 5.361, 3.415], [3.973, 12.356, 3.4], [2.609, 8.107, 5.449], [5.417, 9.747, 10.955], [8.925, 8.912, 11.007], [12.804, 8.622, 0.912], [9.42, 4.043, 0.143], [5.031, 9.516, 3.802], [5.976, 5.081, 8.303], [11.484, 12.459, 6.907], [8.724, 2.834, 9.821], [6.695, 4.367, 2.035], [10.89, 10.954, 12.538], [0.939, 11.119, 12.628], [12.432, 9.056, 10.712], [6.614, 7.871, 8.796], [5.236, 6.618, 3.548], [10.153, 9.748, 8.159]]}}, "run_times": ["tight r²SCAN relaxation in our DFT code, 6 runs (100 atoms): 36 to 184 s each on 16 vCPUs (AMD EPYC).", "r²SCAN relaxations in our DFT code at a strain of each sign, 22 runs (100 atoms): 70 to 232 s each on 16 vCPUs (AMD EPYC, Intel Xeon)."]}